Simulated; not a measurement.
{"formula": "Ir2AuBe3", "space_group": "P4/mmm", "property": "Bader charges", "method": {"name": "r²SCAN, with Bader's analysis of the density", "program": "our DFT code", "known_error": "In our tests on over 100 crystals, our DFT code's and VASP's mean charges of an element differed by 0.01 e in the median, and by about 0.3 e at most, in perchlorates, where our DFT code's match a calculation with all the electrons."}, "notes": ["A Bader charge is not an oxidation state: in a salt it's usually smaller, and in an alloy it also counts how the atoms share the space.", "Our own script averages the atoms' charges, and gives any maximum of the density on a bond between two like atoms of a non-metal or metalloid to those atoms.", "Electrons between the atoms, as in an electride, count as an atom's unless the density has a maximum there.", "The values leave out spin–orbit coupling."], "values": {"mean_charges_e": {"Ir": -2.03, "Au": -0.82, "Be": 1.62}, "mean_basin_volumes_Å3": {"Ir": 21.4, "Au": 20.2, "Be": 1.9}}, "structure": {"cell": {"a": 2.859, "c": 8.417}, "sites": [["Ir", "2g", 0, 0, 0.3355], ["Au", "1a", 0, 0, 0], ["Be", "1d", 0.5, 0.5, 0.5], ["Be", "2h", 0.5, 0.5, 0.2011]], "relaxed_in": "r²SCAN", "starting_structure": "a calculated one from the Alexandria database"}, "ground_state": {"method": "r²SCAN", "program": "our DFT code", "energy_above_hull_meV_per_atom": 0, "magnetic_order": "none"}, "run_times": {"this_property": ["Our DFT code, r²SCAN single point with Bader charges (6 atoms, 1,152 k-points): 19 s on 4 vCPUs (Intel Xeon)."]}}